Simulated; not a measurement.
{"formula": "Li3CeY2Se6", "space_group": "C2/m", "property": "magnetic ground state among collinear orders", "method": {"name": "r²SCAN", "program": "dft", "known_error": "On compounds of Ce, Yb and the actinides in our tests, it told rightly whether a magnet has a net moment or is an antiferromagnet in 29 of 41, and gave moments to 30 of 43 that have no magnetic order. Its competing phases and elements may have used any of our builds. Put on one zero, their energies agreed within 0.13 meV per atom in nine of ten, but about one magnetic run in fifty ended in another state."}, "notes": ["The moments are spins alone, and a site's is that within a sphere whose radius is about 0.4 of its atom's shortest bond.", "r²SCAN leaves the 4f electron of trivalent Ce at the Fermi level, which can make an insulator a metal. A partly filled 4f shell has several states in r²SCAN, and a calculation can end in one that is up to 0.1 eV per atom above the lowest.", "Beside the open 4f shell of trivalent Ce, Eu or Yb, the gap in r²SCAN usually opens at the 4f levels, and was 4 to 8 times too narrow in our tests on five oxides.", "The moment on Ce is the spin alone, without the orbital moment, which opposes the spin and is usually larger."], "caution": "Some of these results are doubtful; see the notes after them.", "values": {"magnetic_order": "ferromagnetic", "kind_of_order_is_decided_in_this_method": false, "net_moment_μB_per_formula_unit": 1.0, "magnetisation_T": 0.041, "site_moments_μB": {"Ce": 1.01}, "list_of_orders": [{"order": "parallel spins", "energy_meV_per_magnetic_atom": 0}, {"order": "spins opposed in all of the Ce–Ce pairs at 6.92 Å and none at 7.15 Å", "energy_meV_per_magnetic_atom": 0.0}, {"order": "spins opposed in none of the Ce–Ce pairs at 6.92 Å and 2/3 at 7.15 Å", "energy_meV_per_magnetic_atom": 0.1}, {"order": "spins opposed in all of the Ce–Ce pairs at 6.92 Å and 2/3 at 7.15 Å", "energy_meV_per_magnetic_atom": 0.2}]}, "structure": {"cell": {"a": 7.147, "b": 12.383, "c": 6.921, "beta": 110.09}, "sites": [["Li", "2a", 0, 0, 0], ["Li", "4g", 0, 0.3302, 0], ["Ce", "2d", 0, 0.5, 0.5], ["Y", "4h", 0, 0.1665, 0.5], ["Se", "4i", 0.2417, 0, 0.7549], ["Se", "8j", 0.2444, 0.1715, 0.2471]], "relaxed_in": "r²SCAN", "starting_structure": "a calculated one from the Alexandria database"}, "ground_state": {"method": "r²SCAN", "program": "dft", "energy_above_hull_meV_per_atom": 2}, "notes_on_the_results": {"notes": ["By their coarse meshes of k-points, the list's energies can be several meV off.", "The lowest orders that were compared lie within 1 meV per magnetic atom of each other, so in this method the crystal would order only below about 10 K, if at all, unless other pairs of spins couple more strongly.", "The magnetic order is undecided, since the lowest states are too close to rank with confidence. One of them has opposed spins and no net moment, and the values are for another.", "This is the lowest state found from seven collinear starts. The list's distances and energies, per Ce, are from rougher runs with fewer k-points, on the structure relaxed from parallel spins. With the full k-points, and relaxed only where that promised a gain, the best other state lies within 0.1 meV per Ce of it. The list leaves out the state without moments, which lies at +667."]}}